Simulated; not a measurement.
{"formula": "Co2Rh2Pt", "space_group": "C2/m", "property": "Bader charges", "method": {"name": "r²SCAN, with Bader's analysis of the density", "program": "our DFT code", "known_error": "In our tests on over 100 crystals, our DFT code's and VASP's mean charges of an element differed by 0.01 e in the median, and by about 0.3 e at most, in perchlorates, where our DFT code's match a calculation with all the electrons."}, "notes": ["A Bader charge is not an oxidation state: in a salt it's usually smaller, and in an alloy it also counts how the atoms share the space.", "Our own script averages the atoms' charges, and gives any maximum of the density on a bond between two like atoms of a non-metal or metalloid to those atoms.", "Electrons between the atoms, as in an electride, count as an atom's unless the density has a maximum there.", "The values leave out spin–orbit coupling.", "The remaining notes are on the crystal's structure and ground state.", "r²SCAN puts the magnetic metals Cr, Fe and Co too low in energy beside many of their compounds, so one that has been made can seem unstable, most of all where that element is among its competing phases.", "The magnetic orders were compared without spin–orbit coupling, which is strong on Rh, and can change which is lowest.", "r²SCAN can give a metal moments that are too large, or that the real one lacks, and can choose the wrong order."], "structure": {"cell": {"a": 8.31, "b": 3.783, "c": 5.836, "beta": 134.02}, "sites": [["Co", "4i", 0.4036, 0, 0.2102], ["Rh", "4i", 0.1997, 0, 0.6107], ["Pt", "2a", 0, 0, 0]], "relaxed_in": "r²SCAN", "starting_structure": "a calculated one from the Alexandria database"}, "values": {"mean_charges_e": {"Co": 0.45, "Rh": -0.16, "Pt": -0.58}, "mean_basin_volumes_Å3": {"Co": 10.3, "Rh": 14.3, "Pt": 16.7}}, "ground_state": {"method": "r²SCAN", "program": "our DFT code", "energy_above_hull_meV_per_atom": 54, "magnetic_order": "ferromagnetic"}, "run_times": {"this_property": ["Our DFT code, r²SCAN single point with Bader charges (5 atoms, 1,296 k-points, spin-polarised): 53 s on 16 vCPUs (AMD EPYC)."]}}